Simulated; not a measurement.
{"formula": "Y2Ir5GeB2", "space_group": "P4/mbm", "property": "electric field gradients and quadrupole couplings", "method": {"name": "r²SCAN", "program": "dft", "known_error": "These runs use's own PAW data, which differ from the ground state's."}, "notes": ["The gradients are for atoms at rest. Vzz is the tensor's principal value of largest size. A coupling is the size of eQVzz/h, for the isotope's tabulated quadrupole moment Q (Stone, IAEA, INDC(NDS)-0833, 2021). A site's number counts its element's sites in the structure's order.", "Spin–orbit coupling is left out, which can move the gradients at and beside Ir. In our tests it moved some heavy elements' by next to nothing, and Bi's in Bi₂Se₃ by over half."], "caution": "Some of these results are doubtful; see the notes after them.", "values": {"sites": {"Y": {"Vzz_1e21_V_per_m2": -5.4, "asymmetry": 0.37}, "Ir1": {"Vzz_1e21_V_per_m2": 14.3, "asymmetry": 0.97, "isotope": "191Ir", "quadrupole_coupling_size_MHz": 282, "highest_NQR_line_MHz": 161}, "Ir2": {"Vzz_1e21_V_per_m2": 10.4, "asymmetry": 0.62, "Vzz_axis": "along c", "isotope": "191Ir", "quadrupole_coupling_size_MHz": 205, "highest_NQR_line_MHz": 109}, "Ge": {"Vzz_1e21_V_per_m2": 5.18, "asymmetry": 0.0, "isotope": "73Ge", "quadrupole_coupling_size_MHz": 24.6, "highest_NQR_line_MHz": 4.09}, "B": {"Vzz_1e21_V_per_m2": -0.3, "asymmetry": 0.43, "isotope": "11B", "quadrupole_coupling_size_MHz": 0.293, "highest_NQR_line_MHz": 0.151}}}, "structure": {"cell": {"a": 9.42, "c": 3.242}, "sites": [["Y", "4g", 0.1766, 0.6766, 0], ["Ir", "2c", 0, 0.5, 0.5], ["Ir", "8j", 0.069, 0.2185, 0.5], ["Ge", "2a", 0, 0, 0], ["B", "4g", 0.3784, 0.8784, 0]], "relaxed_in": "r²SCAN", "starting_structure": "a calculated one from the Alexandria database"}, "ground_state": {"method": "r²SCAN", "program": "dft", "energy_above_hull_meV_per_atom": 78, "magnetic_order": "none"}, "notes_on_the_results": {"notes": ["By Löwdin's projections in the DFT code, Ir1's d orbitals hold 7.89 electrons, and dxy + dx²−y² − (dxz + dyz)/2 − dz² is +0.01, with z along the axis of Vzz; Ir2's d orbitals hold 8.00 electrons, and dxy + dx²−y² − (dxz + dyz)/2 − dz² is −0.01, with z along the axis of Vzz. These counts move charge from anions to cations, so they compare only between sites with like neighbours, and to about 0.03 electron. A positive imbalance makes Vzz more positive, but uneven p orbitals, which aren't counted, often outweigh it.", "The gradient at Ir1 and Ir2 is less sure than the known error says.", "At Y, Ge and B, a coarser mesh of k-points may change the gradient by up to a quarter, or by 0.04 × 10²¹ V/m² where it is small.", "Where the asymmetry is near 1, Vzz's sign and axis say little."]}, "run_times": {"this_property": ["r²SCAN single point with electric field gradients (20 atoms, 640 k-points): 2.8 min on 4 vCPUs (Intel Xeon).", "r²SCAN single point with electric field gradients on a coarser k-mesh as a check (20 atoms, 324 k-points): 22 s on 4 vCPUs (Intel Xeon).", "r²SCAN single point (20 atoms, 324 k-points): 30 s on 16 vCPUs (Intel Xeon).", "Together these used 20 vCPU-minutes."]}}